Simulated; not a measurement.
{"formula": "MgNb4O10", "space_group": "P1", "property": "second-order optical susceptibility", "method": {"name": "r²SCAN perturbation theory to third order, for the electrons at low frequency with the ions held", "program": "The DFT code, with our own scripts for the figures over directions", "known_error": "The error of these figures isn't known, since our tests against measurement counted no such run."}, "notes": ["The response has local fields but no excitons, and keeps r²SCAN's own gap, which is about 0.6 eV on its k-mesh, though a mesh can miss the band edges."], "caution": "Some of these results are doubtful; see the notes after them.", "values": {"powder_d_pm_per_V": null, "largest_d_with_pump_and_harmonic_polarised_alike_pm_per_V": null}, "structure": {"cell": {"a": 5.039, "b": 5.611, "c": 6.912, "alpha": 76.69, "beta": 69.39, "gamma": 89.98}, "sites": [["Mg", "1a", 0, 0, 0], ["Nb", "1a", 0.1622, 0.4451, 0.622], ["Nb", "1a", 0.3569, 0.8457, 0.2815], ["Nb", "1a", 0.6344, 0.9206, 0.6842], ["Nb", "1a", 0.8945, 0.3805, 0.2152], ["O", "1a", 0.0092, 0.7988, 0.5482], ["O", "1a", 0.1009, 0.6856, 0.152], ["O", "1a", 0.1836, 0.1492, 0.1722], ["O", "1a", 0.3173, 0.1258, 0.7225], ["O", "1a", 0.4191, 0.6434, 0.7139], ["O", "1a", 0.5061, 0.4953, 0.3418], ["O", "1a", 0.6364, 0.0183, 0.3372], ["O", "1a", 0.6566, 0.893, 0.9549], ["O", "1a", 0.8968, 0.2857, 0.5336], ["O", "1a", 0.8963, 0.3755, 0.9439]], "relaxed_in": "r²SCAN", "starting_structure": "a calculated one from the Materials Project"}, "ground_state": {"method": "r²SCAN", "program": "dft", "energy_above_hull_meV_per_atom": 73, "magnetic_order": "none"}, "notes_on_the_results": {"notes": ["This run failed a check, so its figures are only in these notes, as calculated, and aren't given as values. In r²SCAN the least direct gap is only 0.61 eV, under our limit of 0.7 eV, below which a response of third order depends strongly on the gap, and may not be converged.", "d = χ⁽²⁾/2 in pm/V, with x along a, y along b and z normal to both: d₃₃ = −218, d₂₃ = +64.9, d₁₁ = +55.0, d₂₂ = −24.6, d₃₁ = −23.5, d₁₄ = +22.8, d₁₂ = −21.4, d₃₂ = −21.3, d₁₆ = +16.8, d₁₃ = −9.84, and symmetry gives the rest.", "Kurtz and Perry's root mean square over orientations, as for a powder, is 115 pm/V. With the pump and its harmonic polarised alike, d reaches 251 pm/V, at θ = 19° from z and φ = −69° from x.", "The electrons' refractive index at low frequency is 2.510 for light polarised at θ = 86° from z and φ = 36° from x; 2.889 at θ = 34° from z and φ = 132° from x; 3.338 at θ = 57° from z and φ = −57° from x (x lies along a, and z is normal to a and b). Miller's ratio, the powder's d over the cube of the mean susceptibility of 7.60, is 0.262 pm/V. The run bounds its own numerical error at 0.30 pm/V in an entry of d.", "The remaining notes are on the crystal's structure and ground state.", "Learned potentials relaxed some other structures of this formula and put them higher, and DFT didn't calculate them, so one may still be lower.", "At its size, the gap in r²SCAN is typically 20 to 40% too narrow, by our tests, and can be under half the real one."]}, "run_times": {"this_property": ["r²SCAN DFPT Raman tensors and χ⁽²⁾ with their ground state (15 atoms, 80 k-points, 384-point k-mesh for the density and further k-points of its own for the field's response): 13 min on 16 vCPUs (AMD EPYC)."]}}